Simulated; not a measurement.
{"formula": "Mg3HgO4", "space_group": "Cmmm", "property": "point defect", "of": {"defect": "interstitial Mg"}, "method": {"name": "HSE06 supercell at one k-point, with the atoms held where r²SCAN left them after a search in PBEsol, and corrected for its size", "program": "VASP 6.6.1, with our DFT code for the band gap and the permittivities, and pydefect 0.10.1 for the correction", "known_error": "This sort of defect wasn't checked systematically, but donors' levels deeper than 0.1 eV were 0.3 eV from measured ones on average, and anion vacancies' 0.5 eV."}, "notes": ["Charges from +2 to 0 were calculated, in a supercell of 96 atoms whose images lie 10.8 Å apart. There, at one mean-value k-point, away from Γ, VASP relaxed seven defect structures with PBEsol, and then, with r²SCAN, the best at each charge that the defect held. A relaxation stops, often at its first step in the second functional, once it is predicted to gain under 4 meV more in the first or 8 meV in the second, and that gain is counted. One that runs out of steps may have up to 50 meV left. The size correction (after Kumagai and Oba) uses a static permittivity of 18 to 22 by axis.", "Only its likeliest places were calculated, so a lower one may have been missed. Only the nearest neighbours are listed, so longer bonds may be left out.", "A shallow level's depth isn't the hybrid's own, since the model takes its mass and permittivity from the study in r²SCAN.", "The remaining notes are on the crystal's structure and ground state.", "The gap in r²SCAN is typically 20 to 30% too narrow, by our tests."], "caution": "Some of these results are doubtful; see the notes after them.", "values": {"host_band_gap_eV": 2.15, "stable_charges": [2, 1, 0], "further_charges_may_be_stable": true, "transition_levels": [{"charges": "+2/+1", "above_valence_band_eV": 2.11, "below_conduction_band_eV": 0.04, "kind": "shallow donor"}, {"charges": "+1/0", "above_valence_band_eV": 2.15, "below_conduction_band_eV": 0.0, "kind": "shallow donor"}]}, "structure": {"cell": {"a": 6.297, "b": 8.805, "c": 3.1}, "sites": [["Mg", "2a", 0, 0, 0], ["Mg", "4f", 0.25, 0.25, 0.5], ["Hg", "2b", 0.5, 0, 0], ["O", "4h", 0.2184, 0, 0.5], ["O", "4i", 0, 0.2371, 0]], "relaxed_in": "r²SCAN", "starting_structure": "a guess, made by putting other elements into a known structure and scaling its cell"}, "ground_state": {"method": "r²SCAN", "program": "our DFT code", "energy_above_hull_meV_per_atom": 171, "magnetic_order": "none"}, "notes_on_the_results": {"notes": ["VASP then ran HSE06 on three of the defect's structures and on the perfect cell, with the atoms held. Those are the states that were stable in r²SCAN or might become so, and the hybrid hasn't tested any other charge. The valence-band top is the perfect cell's highest level, moved by r²SCAN's step from its k-point to the true top, and the gap of 2.1 eV is HSE06's by our DFT code. These values leave out spin–orbit coupling, which narrows the ground state's gap by 0.05 eV.", "As the Fermi level rises through the gap, the defect's charge goes from +2 to +1, then 0. (+2/+1) is shallow: no deeper state of its electron was found, and a hydrogen-like model with a calculated band mass of 0.27 free-electron masses binds it by roughly 0.037 eV. (+1/0) is shallow: no deeper state of its electron was found, and a hydrogen-like model with a calculated band mass of 0.27 free-electron masses binds it by under 0.01 eV. No negative state was found to be stable in the gap.", "Counting from the valence-band top, the study from r²SCAN's energies, in the same gap, has (+2/+1) shallow, about 0.037 eV from the conduction-band bottom by a hydrogen-like model; (+1/0) shallow, under 0.01 eV from the conduction-band bottom by a hydrogen-like model.", "At a charge of +2, it has 4 O at 1.90 to 1.97 Å.", "In HSE06 some of the charge is in a band at a charge of +1, so that state is left out.", "No run was made at a negative charge, since the search stops where PBEsol shows no level of the defect's own for more electrons, so such a state isn't ruled out.", "These further numbers aren't settled. A state at a charge of +1 isn't counted, since some of the charge is in a band. If it is counted, then by HSE06's own states, at +2, +1 and 0, (+2/+1) lies 0.33 eV inside the conduction band. The energy of so spread an electron depends on the cell. At its one k-point, the perfect crystal's lowest empty level lies 0.74 eV above the conduction-band bottom, and the electron gains up to 0.13 eV by exchange with itself."]}, "run_times": {"this_property": ["Our DFT code, r²SCAN single point (8 atoms, 120 k-points): 4 s on 4 vCPUs (AMD EPYC).", "Our DFT code, HSE06 single point with band energies (8 atoms, 225 k-points, bands at 4 k-points): 50 s on 16 vCPUs (AMD EPYC).", "Our DFT code, r²SCAN single point with band energies (8 atoms, 250 k-points, bands at 4 k-points): 4 s on 4 vCPUs (AMD EPYC).", "Our DFT code, r²SCAN DFPT Γ-point phonons, permittivity and Born charges with their ground state (8 atoms, 180 k-points, further k-points of its own for the field's response): 21 s on 16 vCPUs (AMD EPYC).", "pydefect, finite-size charge corrections, 8 runs: 2 to 3 s each on 4 vCPUs, summing to 20 s.", "Its runs, timed or not, include those on the perfect crystal, and the semilocal search for the defect's structures."]}}